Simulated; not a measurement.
{"step": "SiClF2* → SiClF* + F*", "face": "Mo₃Si(110)", "about": "Part of a network of reactions for the thermal atomic layer deposition of Mo3Si on itself. The slab was cut from the crystal at rev-vdW-DF2's lattice (a = 4.891 Å), and is 6.7 Å thick, with its lowest 44% of atoms held and Si outermost. In rev-vdW-DF2 it had the lowest surface energy of 15 endings of 5 low-index faces that aren't polar, each in its smallest cell, at chemical potentials midway between those of the film's equilibria with its two neighbouring solids. In rev-vdW-DF2's tests of this slab with Cl, CO and an adatom, a finer k-mesh than the energies' moved an energy of adsorption by up to 0.008 eV (0.5%), a wider cell (where the site was the same) by 0.005 eV (0.3%), and more held layers by 0.05 eV (3.1%), where the percentages are of those energies' mean size.", "method": "Plane-wave PAW DFT in our DFT code. rev-vdW-DF2 made the structures and vibrations, from starts that learned potentials proposed, and r²SCAN+rVV10, optB88-vdW and RPBE are single points on those structures. optB88-vdW is close kin to rev-vdW-DF2, so their agreement shows little, and RPBE has no dispersion, so it binds large fragments too weakly. A star marks what is adsorbed. Each fragment is alone in its cell on a clean face, where a film that grows is crowded and rough. Energies are electronic, with no zero-point energy unless they say so. The slab is Mo48Si24, with its lowest 32 atoms held, in a cell of 1.35 nm² by 22.5 Å, with a dipole correction. Its k-mesh is 2×2 shifted for structures and 3×3 shifted for energies, which are extrapolated from a Gaussian smearing of 0.2 eV. Each energy had a search for lower electronic states. rev-vdW-DF2's also tested for a magnet, and the other methods have spin only where it found one. Wavenumbers are with the slab held still, so by the reduced mass the stretch of a bond to one of its atoms is too low, by up to about half where that atom is much the lighter. Reactants and products are each at their lowest found, and apart, from runs that aren't among those timed here. Atoms count as bonded within 1.22 times the sum of their covalent radii plus 0.1 Å, and hollows of different stacking aren't told apart.", "search": "The learned potential PET-MAD began 18 scans and 40 guesses with the bonds half made, and refined the lowest, which it also tried at 24 other places. Another learned potential climbed from 32 copies of the lowest tops. DFT tried 4 of the lowest paths, and a lower one may exist. Moves between sites and conformers are taken to be faster than the step. One calculator jumped between all these structures, which is the likely cause of any warning on its trajectory's energy.", "known_errors": ["Against 15 barriers of small molecules on Ru, Rh, Ir and NiAl, derived from measurements (three are those of functionals that match molecular beams, one of them RPBE), the mean absolute error was 0.41 eV (46% of the mean size) in rev-vdW-DF2, 0.50 (55%) in r²SCAN+rVV10, 0.35 (39%) in optB88-vdW and 0.16 (18%) in RPBE. On average rev-vdW-DF2 put the 7 from the gas 0.56 eV (77%) too low, the 5 splittings on the surface 0.29 eV (31%) too low and the 3 recombinations 0.28 eV (22%) too high. In rev-vdW-DF2, 29 differences between them of over 0.2 eV (0.87 on average) were 58% off, and 86% had the right sign. So rev-vdW-DF2 missed our pass mark (0.2 eV and 25%, with differences under 50% off and 85% right in sign). RPBE met it. Trends between faces are barely tested. No measured case had a halogen, a precursor or a large ligand, or was on Mo or a silicide.", "A random 162 steps were searched again on PET-MAD alone, about three times as hard and from another seed. In rev-vdW-DF2 its top was over 0.1 eV lower (about 14% of a typical barrier) in 24, and that much higher in 11. Only 10 of the lower ones were converged saddles that lead to the products, and those were at most 0.5 eV lower.", "As a test of the program alone, VASP made r²SCAN+rVV10 single points on the same structures for 1099 steps of smaller fragments without spin. Its barriers differed from our DFT code's by a mean 0.004 eV (0.6% of their mean size), and by at most 0.03."], "outcome": "The top is a saddle that was converged on DFT's forces, with a negative curvature along its mode. DFT relaxations from its two sides gave the structures before and after it. Those could stop at 0.05 eV/Å, so either may be a shelf and no true minimum.", "top_above_the_reactants_eV": {"rev-vdW-DF2": 0.68, "r²SCAN+rVV10": 0.75, "optB88-vdW": 0.68, "RPBE": 0.6, "range": "0.15 eV, 22% of their mean size (0.07 eV without RPBE)"}, "reaction_energy_eV": {"rev-vdW-DF2": 0.41, "r²SCAN+rVV10": 0.46, "optB88-vdW": 0.44, "RPBE": 0.37, "range": "0.09 eV, 21% of their mean size (0.05 eV without RPBE)", "signs": "agree"}, "rates": {"about": "By transition-state theory, at kT/h over the highest in free energy of the top and the two sides, with no tunnelling, diffusion or count of equivalent paths. Where two fragments meet, a constant is per site, and is to be multiplied by both coverages. The adsorbate's atoms vibrate harmonically on a rigid slab, with imaginary modes and those under 50 cm⁻¹ raised to that, which understates the entropy of what is loosely bound.", "°C": [200, 300, 400], "forward": {"rev-vdW-DF2_zero_point_change_to_the_top_eV": -0.03, "rev-vdW-DF2_prefactor_over_the_top_at_300_°C_per_s": "7.7e+12", "log10_rate_constant_per_s": {"rev-vdW-DF2": [5.9, 7.1, 8.0], "r²SCAN+rVV10": [5.2, 6.5, 7.5], "optB88-vdW": [5.9, 7.1, 8.0], "RPBE": [6.7, 7.8, 8.6], "range": [1.5, 1.3, 1.1], "range_without_RPBE": [0.7, 0.6, 0.5]}}, "backward": {"rev-vdW-DF2_zero_point_change_to_the_top_eV": -0.01, "rev-vdW-DF2_prefactor_over_the_top_at_300_°C_per_s": "6.7e+12", "log10_rate_constant_per_s": {"rev-vdW-DF2": [10.0, 10.5, 10.9], "r²SCAN+rVV10": [9.8, 10.4, 10.7], "optB88-vdW": [10.3, 10.8, 11.1], "RPBE": [10.4, 10.9, 11.2], "range": [0.6, 0.5, 0.5], "range_without_RPBE": [0.5, 0.4, 0.4]}}}, "in_rev-vdW-DF2": {"apart": {"SiClF2*": "Si to 1 Mo; Cl to 1 Mo", "F*": "F to 1 Si", "SiClF*": "Si to 2 Mo and 1 Si; Cl to 1 Mo"}, "along_the_path": {"before": {"eV_against_the_top_on_the_structures_mesh": -0.43, "parting_Si2–F3_Å": 1.62, "bonded": "Si to 1 Mo"}, "top": {"eV_against_the_top_on_the_structures_mesh": 0.0, "parting_Si2–F3_Å": 2.64, "bonded": "Si to 1 Mo; F to 1 Si"}, "after": {"eV_against_the_top_on_the_structures_mesh": -0.06, "parting_Si2–F3_Å": 3.4, "bonded": "Si to 1 Mo and 1 Si; F to 1 Si"}}, "at_the_top": {"bonds_to_the_slab_Å": {"Si2–Mo(s)": [2.4], "F3–Si(s)": [1.68]}, "own_bonds_Å": {"F1–Si2": 1.6, "Si2–Cl4": 2.07}, "bader_charge_e": -0.84, "bader_charges_e": {"F1": -0.85, "Si2": 1.61, "F3": -0.88, "Cl4": -0.72}, "work_function_eV": {"clean": 4.7, "with_it": 5.08}, "d_band_centre_of_the_bonded_atoms_when_clean_eV": -0.28, "largest_move_of_a_slab_atom_Å": 0.16, "wavenumbers_cm-1": "38i 35 55 98 120 135 184 223 295 520 540 846", "structure_Å": "F1 0.00 0.00 3.04; Si2 -0.48 -0.97 1.85; F3 -2.93 -0.02 1.78; Cl4 -1.20 -2.60 2.91; Mo(s) -0.25 -0.67 -0.52; Si(s) -2.63 0.19 0.15"}}, "run_times": ["a search for a fragment's poses with the learned potential PET-MAD (76 atoms): 390 s on 16 vCPUs (AMD EPYC).", "a search for a step's saddles with the learned potential PET-MAD (76 atoms): 344 s on 16 vCPUs (AMD EPYC).", "rev-vdW-DF2 search for a saddle and its ends in our DFT code, with the learned potential PET-MAD choosing the steps, 2 runs (76 atoms): 518 to 720 s each on 16 vCPUs (AMD EPYC).", "rev-vdW-DF2 relaxation of a slab in our DFT code (72 atoms): 31 s on 16 vCPUs (AMD EPYC).", "rev-vdW-DF2 single point on a slab in our DFT code, with a search for lower electronic states, 3 runs (72 to 76 atoms): 19 to 317 s each on 16 vCPUs (AMD EPYC).", "r²SCAN+rVV10 single point on a slab in our DFT code, with a search for lower electronic states, 2 runs (72 to 76 atoms): 95 to 187 s each on 16 vCPUs (AMD EPYC).", "optB88-vdW single point on a slab in our DFT code, with a search for lower electronic states, 2 runs (72 to 76 atoms): 30 to 65 s each on 16 vCPUs (AMD EPYC).", "RPBE single point on a slab in our DFT code, with a search for lower electronic states, 2 runs (72 to 76 atoms): 39 to 52 s each on 16 vCPUs (AMD EPYC).", "searches for saddles and their ends with a learned potential, and not DFT (76 atoms): 31 s on one shared H100.", "rev-vdW-DF2 force constants of an adsorbate by finite differences in our DFT code (76 atoms): 520 s on 16 vCPUs (AMD EPYC)."]}